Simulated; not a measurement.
{"formula": "SrCaTi2Ge2O10", "space_group": "P2_1", "property": "effective masses", "method": {"name": "r²SCAN without spin–orbit coupling or phonons, as the bare bands' conductivity masses, averaged over each edge's carriers at 300 K", "program": "The DFT code and BoltzTraP2 26.3.1", "known_error": "We have no test on bands as narrow as its holes', whose masses depend strongly on the functional, and whose real carriers often hop as small polarons, while in our tests the electrons' masses of 12 semiconductors were 8% off HSE06's."}, "notes": ["A carrier's mass is the harmonic mean over directions.", "The distance to the next band is the least at one k-point, among the states within 0.1 eV of the edge.", "Coordinates of k are in the reciprocal axes of the conventional cell.", "The remaining notes are on the crystal's structure and ground state.", "In a wide-gap oxide of Ti, V, Nb, Ta, Mo or W, the gap in r²SCAN is typically 0 to 15% below the measured edge of absorption, by our tests."], "values": {"electron_mass_mₑ": 1.6, "electron_masses_by_direction_mₑ": {"at 2° from c": 0.93, "along b": 2.1, "at 2° from the normal to the bc plane": 2.8}, "electron_density_of_states_mass_mₑ": 1.5, "effective_density_of_conduction_states_at_300_K_per_cm3": 4.8e+19, "conduction_bottom_at": "Γ", "distance_to_the_next_conduction_band_eV": 0.12, "hole_mass_mₑ": 3.2, "hole_masses_by_direction_mₑ": {"at 10° from [101]": 1.5, "at 6° from [10−1]": 4.4, "along b": 16}, "hole_density_of_states_mass_mₑ": 6.2, "effective_density_of_valence_states_at_300_K_per_cm3": 3.9e+20, "valence_top_at": "near k = (0.42, 0, −0.38)", "distance_to_the_next_valence_band_eV": 0.0}, "structure": {"cell": {"a": 6.735, "b": 8.977, "c": 7.19, "beta": 113.66}, "sites": [["Sr", "2a", 0.248, 0, 0.0056], ["Ca", "2a", 0.2493, 0.3458, 0.5018], ["Ti", "2a", 0.2441, 0.6729, 0.7568], ["Ti", "2a", 0.2561, 0.6686, 0.2636], ["Ge", "2a", 0.2511, 0.356, 0.001], ["Ge", "2a", 0.2507, 0.9876, 0.5023], ["O", "2a", 0.05, 0.2383, 0.8344], ["O", "2a", 0.0655, 0.1117, 0.3301], ["O", "2a", 0.1388, 0.8773, 0.6378], ["O", "2a", 0.1596, 0.4618, 0.1558], ["O", "2a", 0.25, 0.604, 0.5], ["O", "2a", 0.2499, 0.7288, 0.9998], ["O", "2a", 0.3424, 0.4627, 0.8467], ["O", "2a", 0.3625, 0.876, 0.3674], ["O", "2a", 0.4363, 0.1136, 0.6704], ["O", "2a", 0.4502, 0.2372, 0.167]], "relaxed_in": "r²SCAN", "starting_structure": "a calculated one from the Materials Project"}, "ground_state": {"method": "r²SCAN", "program": "dft", "energy_above_hull_meV_per_atom": 0, "magnetic_order": "none"}, "run_times": {"this_property": ["r²SCAN single point with band energies, 5 runs (32 atoms, 24 k-points): from 24 s (bands at 50 k-points) to 2.4 min (bands at 320 k-points) on 16 vCPUs (AMD EPYC), summing to 8.2 min.", "r²SCAN single point with band energies (32 atoms, 24 k-points, bands at 1 k-point): 28 s on 4 vCPUs (AMD EPYC).", "BoltzTraP2, band interpolation and Boltzmann transport (32 atoms, 12 bands, 551 irreducible k-points): 6 s on 4 vCPUs (AMD EPYC).", "Together these used 2.2 vCPU-hours."]}}